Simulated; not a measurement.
{"formula": "MgNi2RhB", "space_group": "P4/mmm", "property": "optical response and colour of a metal", "method": {"name": "r²SCAN", "program": "dft", "known_error": "In our tests on 21 metals, its reflectance near 633 nm missed the measured one by 4 percentage points in the median, but by 19 to 28 in copper, TiN and AuAl₂, and in an earlier test by 38 in VN."}, "notes": ["The spectrum is that of independent particles, without local fields or spin–orbit coupling. The free electrons' damping isn't calculated, but taken as 0.1 eV. The transitions between bands are smeared by 0.1 eV, and their lifetimes, which would smooth peaks and dips, are left out.", "A reflectance is a flat surface's at normal incidence, and the colour is that of its mirror reflection in daylight. They and ε are means over polarisations. The film is free-standing and has that mean ε, and the sunlight is AM1.5G. The sphere is far smaller than the wavelength, and a value for a range is a mean over photon energy."], "caution": "Some of these results are doubtful; see the notes after them.", "structure": {"cell": {"a": 3.84, "c": 4.04}, "sites": [["Mg", "1a", 0, 0, 0], ["Ni", "2e", 0, 0.5, 0.5], ["Rh", "1c", 0.5, 0.5, 0], ["B", "1d", 0.5, 0.5, 0.5]], "relaxed_in": "r²SCAN", "starting_structure": "a calculated one from the Alexandria database"}, "values": {"unscreened_plasma_energy_of_free_electrons_eV": null, "polarisation_of_plasmon_and_onset": "none, as they are those of the mean ε", "lowest_plasmon_eV": null, "interband_onset_eV": null, "reflectance_percent": {"450 nm": 53, "550 nm": 60, "633 nm": 66, "650 nm": 68}, "permittivity_at_633_nm": {"ε1": -11, "ε2": 21}, "interband_ε2": {"0.5 eV": 36, "0.75 eV": 45, "1 eV": 52, "1.25 eV": 49, "1.5 eV": 43, "2 eV": 19, "3 eV": 8.3, "5 eV": 5.1}, "plasmonic_quality_−ε1/ε2_at_633_nm": 0.55, "colour_CIELAB": {"L*": 82, "a*": 1, "b*": 8, "C*": 8}, "sunlight_absorbed_by_an_opaque_piece_percent": 38, "daylight_through_a_10_nm_film_percent": 26, "width_of_hyperbolic_range_eV": 0.0, "absorption_of_a_small_sphere_in_water_um2_per_um3": {"400 to 700 nm": 21, "700 to 1350 nm": 3.0}, "mean_interband_ε2_from_800_to_2500_nm": 47}, "ground_state": {"method": "r²SCAN", "program": "dft", "energy_above_hull_meV_per_atom": 50, "magnetic_order": "none"}, "notes_on_the_results": {"notes": ["In this method it is a semimetal, whose few free carriers depend on how the Fermi level is smeared. Their plasma energy comes out about 1.4 eV (1.4 across c and 1.3 along c), which is too rough to count as a value, and the plasmon gets none either.", "Up to 8 eV, the mean ε₂ of the transitions between bands has a local peak of 54 at 1.0 eV. It is already over 1 at 0.3 eV, the lowest energy that is looked at, so no onset is given.", "Between 0.5 and 5 eV, a small sphere of it in water absorbs with its most prominent peak at 3.78 eV, where its cross-section for each volume is 53 μm² per μm³ and ε is −1.0 + 5.8i. By 5 eV that cross-section has risen further, to 84. The sphere's plasmon needs ε₁ near −3.5 and a small ε₂.", "From 5.18 eV to 6.12 eV, ε₁ is negative for one polarisation and positive for another, and that is the widest of several such stretches. But to count as hyperbolic it has to be larger in size than ε₂ in both, and no such range is 0.05 eV wide. Within that stretch it comes nearest at 5.47 eV, where ε is 1.3 + 3.1i across c and −1.9 + 4.5i along c."]}, "run_times": {"this_property": ["r²SCAN single point with independent-particle optics (5 atoms, 972 k-points, 486-point k-mesh for the optics, 70 bands, k·p interpolation between the k-points): 57 s on 4 vCPUs (Intel Xeon)."]}}